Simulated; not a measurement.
{"formula": "Sr4IrO6", "space_group": "R-3c", "property": "infrared spectrum", "method": {"name": "PBEsol+U (U = 2.5 eV on Ir), from the harmonic vibrations at Γ and the Born charges", "program": "dft", "known_error": "In our tests of r²SCAN on 200 measured infrared and Raman lines of 41 crystals, half of the frequencies were within 1.6% and nine in ten within 7%, soft ones worst, but no intensity was compared with a measurement; none of those tests was in PBEsol+U."}, "notes": ["By symmetry, the optical modes are 4A1g + 10Eg, seen in Raman spectra alone; 6A2u + 11Eu, seen in infrared spectra alone; and 5A1u + 6A2g, seen in neither.", "The magnetic order has less symmetry than the atoms, and the modes are averaged over its domains, so any splitting that it causes is left out.", "The lines are at their harmonic, transverse frequencies. Stability away from Γ wasn't calculated. Only some are described one by one, mostly the strongest. Intensities are areas, averaged over directions and for a mole of the formula as it's written. A relative one has the largest as 100, and is null where symmetry forbids the line. Brackets give the direction of the field that is absorbed. Only the main shares of the kinetic energy are given. A line with no motion named may still stretch bonds.", "The remaining notes are on the crystal's structure and ground state.", "The ground state's two gaps alone don't show whether spin–orbit coupling has inverted the bands.", "The magnetic orders were compared without spin–orbit coupling, which is strong on Ir, and can change which is lowest.", "r²SCAN can choose the wrong magnetic order, or give one to a crystal that really has none."], "caution": "Some of these results are doubtful; see the notes after them.", "values": {"infrared_active_lines": 17, "strongest_line_cm-1": null}, "structure": {"cell": {"a": 9.759, "c": 11.85}, "sites": [["Sr", "6a", 0, 0, 0.25], ["Sr", "18e", 0.3659, 0, 0.25], ["Ir", "6b", 0, 0, 0], ["O", "36f", 0.0269, 0.1846, 0.4008]], "relaxed_in": "r²SCAN", "starting_structure": "a measured one from the Crystallography Open Database"}, "ground_state": {"method": "r²SCAN", "program": "dft", "energy_above_hull_meV_per_atom": 0, "magnetic_order": "ferromagnetic", "kind_of_order_is_decided_in_this_method": false}, "notes_on_the_results": {"notes": ["Perturbation theory here doesn't take r²SCAN with spin, so the crystal was relaxed again in PBEsol+U, with a U of 2.5 eV on Ir. These results are for that crystal, and the structure that is given is the one from which it began. The new cell is 2.2% smaller, and its gap on the k-mesh is 0.32 eV. In r²SCAN the gap is only 0.15 eV, under the 0.3 eV that we ask of an infrared spectrum. So the spectrum's numbers are only as calculated, and none but the number of lines counts as a value.", "The Born charges, as means over directions and each element's atoms, are 2.60 for Sr, 2.75 for Ir and −2.19 for O.", "Spin–orbit coupling may invert the bands, and these values, which leave it out, could then be far off.", "The remaining notes are on the crystal's structure and ground state.", "The magnetic order is undecided, since the lowest states are too close to rank with confidence.", "A distortion to a lower symmetry strains the crystal by up to 0.9% and shifts atoms by up to 0.04 Å, which is averaged out in the structure that is given.", "Without a U, the gap in r²SCAN of a compound with moments on an open d shell can be several times too narrow."]}, "run_times": {"this_property": ["PBEsol+U single point, 10 runs (22 atoms, spin-polarised): from 6 s (16 k-points, light settings) to 25 s (32 k-points) on 4 vCPUs (AMD EPYC), summing to 2.2 min.", "PBEsol+U single point (22 atoms, 128 k-points, spin-polarised): 49 s on 16 vCPUs (Intel Xeon).", "PBEsol+U search for the lowest filling of the orbitals, 2 runs (22 atoms, 12 k-points, spin-polarised, light settings): 6 to 62 s each on 4 vCPUs (AMD EPYC).", "PBEsol+U relaxation, 2 runs (22 atoms, spin-polarised): 70 s (128 k-points, 2 steps) and 3.2 min (54 k-points, 12 steps) on 16 vCPUs.", "PBEsol+U single point with band energies, 2 runs (22 atoms, 128 k-points, spin-polarised): 23 s (bands at 16 k-points) and 28 s (bands at 130 k-points) on 16 vCPUs (AMD EPYC).", "PBEsol+U DFPT Γ-point phonons, permittivity and Born charges with their ground state (22 atoms, 128 k-points, 360-point k-mesh for the field's response in a reduced basis, spin-polarised): 37 min on 32 vCPUs (AMD EPYC).", "Together these used 22 vCPU-hours."]}}